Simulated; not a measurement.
{"title": "an adsorbed TaOF₂ taking F from the terrace, and leaving as TaOF₃, on Ta(110) with 9 F on the cell's terrace", "sort": "a metal adatom's uptake of a ligand, and its desorption", "process": "chemical etching, by neutral molecules or atoms in a vacuum, with no ions, light or solvent", "equation": "*TaOF₂ + *F → TaOF₃(g)", "notation": "A star marks an atom or group that is bound to the metal, and (g) one molecule in the gas. The adatom is written with every ligand that touches it, whether or not that also touches the terrace.", "surface": "Ta(110), with one Ta adatom as *TaOF₂, and 9 further F on the terrace in each cell (7.3 per nm²). A learned potential relaxed 240 arrangements, and DFT 3 of the lowest that have just those ligands on the adatom, a further F near it and a whole terrace. The lowest that kept those ligands and the terrace in DFT began the search for paths. But the energies count from a form that r²SCAN+rVV10 puts about 0.43 eV lower. It came from a later check, which compared the minima that DFT had already met with any new ones that a learned potential proposed and DFT relaxed, with the further F at any distance. Another may be lower still.", "series": [{"series": "A metal's adatom takes a ligand from the terrace and desorbs (the element that it takes: F; the atoms of that element that it already has: 2; its other ligands, which are O atoms: 1; the atoms of that element on the cell's terrace: 9)", "what_changes": "the metal and its face", "here": "Ta on Ta(110)"}, {"series": "A metal's adatom takes a ligand from the terrace and desorbs (the metal and its face: Ta on Ta(110); the element that it takes: F; its other ligands, which are O atoms: 1; the atoms of that element on the cell's terrace: 9)", "what_changes": "the atoms of that element that it already has", "here": 2}, {"series": "A metal's adatom takes a ligand from the terrace and desorbs (the metal and its face: Ta on Ta(110); the element that it takes: F; the atoms of that element that it already has: 2; the atoms of that element on the cell's terrace: 9)", "what_changes": "its other ligands, which are O atoms", "here": 1}, {"series": "A metal's adatom takes a ligand from the terrace and desorbs (the metal and its face: Ta on Ta(110); the element that it takes: F; the atoms of that element that it already has: 2; its other ligands, which are O atoms: 1)", "what_changes": "the atoms of that element on the cell's terrace", "here": 9}], "method": {"slab": "The slab was cut from the bulk crystal, with 4 atomic layers. The lowest 2 are held at the bulk's places. For this record DFT relaxed all but the 32 held atoms of the slab's 77 (Ta₆₅OF₁₁), in a periodic cell of 11.41 by 11.41 Å at 109° (1.23 nm²) that is 22.5 Å high.", "dft": "Plane-wave PAW DFT, with a cutoff of 570 eV (around which the plane waves fade out), a 3×3 mesh of k-points shifted from Γ by 0.5 and 0.5 of a step, Gaussian smearing of 0.2 eV and a dipole correction. Each gas is one molecule in a box, at the same cutoff. Structures were converged on r²SCAN+rVV10's own forces, to 0.03 eV/Å unless a doubt says otherwise, by our optimiser, in which a learned potential only chooses the next point. Each energy is then a single point with a search for lower electronic states, magnetic ones included. The values in rev-vdW-DF2 and RPBE are such single points on r²SCAN+rVV10's structures, and not those methods' own minima or saddles. RPBE has no dispersion term, so can put a state that dispersion binds, as it does a large adsorbed molecule, far too high.", "search": "Paths were searched with the potential PET-MAD (PET-MAD-S 1.6, learned from r²SCAN without spin), with D3(BJ) added. From 4 choices of reacting atoms it relaxed 382 poses with the bonds half made, tried to climb from 13 of them to saddles, and drove the bonds from 40 other starts, and found 43 paths, repeats included. The choices were of these sorts: with F pulled along the terrace; with F pulled off the terrace. 7 of the lowest paths were then tried in DFT. Each saddle has a negative curvature in DFT, and was followed down on both sides. A lower path, or another reaction altogether, may exist. Beside those counts, a second search from 48 new starts, with another learned potential, offered DFT two further paths. The path from those searches leaves out a move of over 1 Å on the terrace. So a learned potential tried 266 hops, turns and uptakes, in search of a whole route, with any minima that the terrace's symmetry or an exchange of like atoms relates taken as one. DFT sized 1 route, by a few steps of relaxation at new minima, and across the proposed modes of new saddles. The record gives the best that DFT then followed, with each saddle converged and followed down on both sides. Not every saddle's vibrations were calculated, and at those without, only a few directions were tested for a second negative curvature.", "zero_point_terms": "They are harmonic, from the vibrations of 8 atoms at and around the reacting bonds, with all the others held.", "warnings": "The optimiser's points go through the program's interface for dynamics, which can warn of a trajectory's energy whenever the search jumps to an unrelated structure. A real change of electronic state at a given structure shows against its single point, and is then listed as a doubt."}, "known_errors": ["This sort of step hasn't been checked against measurements. In a related check of 14 measured bonds of H, O, Cl and I atoms to metals, r²SCAN+rVV10 overbound by a mean 12% (28% in the four with a halogen), where RPBE erred by 5%.", "In 25 such steps whose site and path were searched again, from other seeds and harder, the barrier moved by a mean 0.09 eV (16%). It fell by 0.1 to 0.2 eV in four, and rose by 0.1 to 0.5 eV in six. ", "Energies are electronic ones, extrapolated to no smearing, with no zero-point, thermal or entropy terms and no spin–orbit coupling. They hold for this slab and coverage, and the slab's size wasn't varied for this case.", "The adatom stands for one that a step edge, an ion or earlier etching has supplied, and the cost of making it isn't included. Real metals often etch through a thicker reacted layer, or as dimers and trimers, which weren't calculated."], "reacting_bonds": {"mechanism_searched": "The adatom binds one more F, which may also stay bound to the terrace. The path ends at the adsorbed TaOF₃, if that has a minimum, and the desorption is then given only as an energy.", "bonds_to_form": ["Ta65–F69"], "bonds_free_to_break_or_stay": ["Ta59–F69", "Ta63–F69", "Ta64–F69"]}, "outcome": "Three saddles were found on the path. The step's largest rise is from the surface before the step to the products apart. At the path's end the new ligand is on 1 terrace atom.", "values": [{"quantity": "barrier", "definition": "The energy of saddle 3 less that of the surface before the step. It's the path's largest rise from a minimum to a later saddle.", "eV": {"r²SCAN+rVV10": 0.78, "rev-vdW-DF2": 0.64, "RPBE": 0.61}, "agreement": "The slab's 2 methods with dispersion span 0.14 eV, or 18% of r²SCAN+rVV10's value.", "zero_point_term_to_add_eV": {"r²SCAN+rVV10": -0.02}}, {"quantity": "reverse barrier", "definition": "The energy of saddle 3 less that of the path's end. It's the largest such rise on the way back from the path's end, from a minimum that has the new bond, and before any clearly lower one that lacks it.", "eV": {"r²SCAN+rVV10": 0.6, "rev-vdW-DF2": 0.57, "RPBE": 0.5}, "agreement": "The slab's 2 methods with dispersion span 0.03 eV, or 5% of r²SCAN+rVV10's value.", "zero_point_term_to_add_eV": {"r²SCAN+rVV10": -0.02}}, {"quantity": "largest rise", "definition": "Each method's own largest rise from one state to a later one, between the reactants and the products, among the states that it calculated. In r²SCAN+rVV10 it's from the surface before the step to the products apart.", "eV": {"r²SCAN+rVV10": 3.79, "rev-vdW-DF2": 3.04, "RPBE": 1.75}, "agreement": "The slab's 2 methods with dispersion span 0.75 eV, or 20% of r²SCAN+rVV10's value.", "zero_point_term_to_add_eV": {"r²SCAN+rVV10": -0.01}}, {"quantity": "reaction energy", "definition": "The energy of the products apart less that of the surface before the step. It's negative where the step releases energy. The surface after is the lowest of 4 relaxed forms.", "eV": {"r²SCAN+rVV10": 3.79, "rev-vdW-DF2": 3.04, "RPBE": 1.75}, "agreement": "The slab's 2 methods with dispersion agree on the sign, and span 0.75 eV, or 20% of r²SCAN+rVV10's value. RPBE, without dispersion, has the same sign as r²SCAN+rVV10.", "zero_point_term_to_add_eV": {"r²SCAN+rVV10": -0.01}}, {"quantity": "reaction energy before anything leaves", "definition": "The energy of the path's end less that of the surface before the step. The path's end may not be the adsorbed product's lowest form.", "eV": {"r²SCAN+rVV10": 0.17, "rev-vdW-DF2": 0.08, "RPBE": 0.12}, "agreement": "The slab's 2 methods with dispersion agree on the sign, and span 0.09 eV, or 53% of r²SCAN+rVV10's value. RPBE, without dispersion, has the same sign as r²SCAN+rVV10.", "zero_point_term_to_add_eV": {"r²SCAN+rVV10": 0.0}}, {"quantity": "desorption energy of what leaves", "definition": "The energy of the products apart less that of the path's end. It includes the surface's relaxation afterwards, and no barrier to it was searched for. The path's end may not be the adsorbed product's lowest form.", "eV": {"r²SCAN+rVV10": 3.61, "rev-vdW-DF2": 2.97, "RPBE": 1.64}, "agreement": "The slab's 2 methods with dispersion agree on the sign, and span 0.64 eV, or 18% of r²SCAN+rVV10's value. RPBE, without dispersion, has the same sign as r²SCAN+rVV10.", "zero_point_term_to_add_eV": {"r²SCAN+rVV10": -0.01}}], "rate_constants": {"about": "log₁₀ of rates in s⁻¹ over one saddle at one site, by harmonic transition-state theory. Each takes its method's energies, and r²SCAN+rVV10's quantum vibrations of the atoms that the zero-point terms cover, with those under 50 cm⁻¹ raised to that. The spread is that of the methods with dispersion. It isn't the whole error, since tunnelling, other paths, anharmonic motion and the other atoms' entropy are left out. None is given where a barrier is too low for the theory, or from a molecule that the method binds by under 3kT. They haven't been checked against measurements, and aren't rates of growth or etching.", "tables": [{"of": "From the surface before the step over saddle 3. The products lie above this saddle, so the whole step can be far slower.", "rates": [{"celsius": 25, "log10_per_second": {"r²SCAN+rVV10": 0.1, "rev-vdW-DF2": 2.4, "RPBE": 2.9}, "spread_in_decades": 2.3}, {"celsius": 250, "log10_per_second": {"r²SCAN+rVV10": 5.8, "rev-vdW-DF2": 7.1, "RPBE": 7.3}, "spread_in_decades": 1.3}, {"celsius": 600, "log10_per_second": {"r²SCAN+rVV10": 8.8, "rev-vdW-DF2": 9.6, "RPBE": 9.7}, "spread_in_decades": 0.8}]}, {"of": "Backwards from the path's end over saddle 3.", "rates": [{"celsius": 25, "log10_per_second": {"r²SCAN+rVV10": 2.9, "rev-vdW-DF2": 3.5, "RPBE": 4.6}, "spread_in_decades": 0.6}, {"celsius": 250, "log10_per_second": {"r²SCAN+rVV10": 7.2, "rev-vdW-DF2": 7.6, "RPBE": 8.2}, "spread_in_decades": 0.4}, {"celsius": 600, "log10_per_second": {"r²SCAN+rVV10": 9.6, "rev-vdW-DF2": 9.8, "RPBE": 10.1}, "spread_in_decades": 0.2}]}]}, "notes": ["In the surface after the step the other adsorbed F atoms are in the lowest arrangement that was relaxed for this record, so the energies to the gas include their rearranging.", "A separate search found no form of the adsorbed product that lies more than 0.05 eV below the path's end in r²SCAN+rVV10.", "rev-vdW-DF2's values are less sure, since the program warned of the surface before the step and the path's end (density in vacuum)."], "states": {"about": "All of these are r²SCAN+rVV10's, unless a key names another method. An atom's number is its place in the cell, and a bonded neighbour is any atom within about 1.3 times the sum of the covalent radii, which at a saddle can be a mere contact. Energies count from the surface before the step, with any arriving gas far away. An imaginary wavenumber is from DFT's curvature along a direction that the optimiser's model gave, so its size is a lower limit. Where a molecule has no bound empty level, its LUMO is a state of its box. A d band's centre is taken from 10 eV below the Fermi level to 5 eV above. The dipole is the whole cell's, and is positive where its positive end is on top.", "in_order": [{"state": "the surface before the step", "is": "a minimum", "energy_eV": 0.0, "lengths_Å": {"Ta65–F69": 4.12, "Ta59–F69": 2.22, "Ta63–F69": 2.16, "Ta64–F69": 2.27}, "bonded_neighbours_Å": {"Ta59": "F77 2.18, F69 2.22, F73 2.28, 10 Ta at 2.81 to 3.31", "Ta63": "F71 2.12, F69 2.16, 10 Ta at 2.75 to 3.65", "Ta64": "O66 2.20, F69 2.27, 11 Ta at 2.78 to 3.57", "Ta65": "F67 1.88, F68 2.00, O66 1.90, Ta49 2.65, Ta61 2.97, Ta64 3.07, Ta52 3.13", "F69": "Ta63 2.16, Ta59 2.22, Ta64 2.27"}, "bader_charges_e": {"Ta59": 0.57, "Ta63": 0.47, "Ta64": 0.43, "Ta65": 1.68, "F69": -0.77}, "work_function_eV": 4.81, "d_band_centres_from_the_fermi_level_eV": {"Ta59": 0.65, "Ta63": 0.5, "Ta64": 0.49, "Ta65": 0.34}, "dipole_e_Å": 0.13}, {"state": "the path's start", "is": "a minimum", "energy_eV": 0.0, "lengths_Å": {"Ta65–F69": 4.12, "Ta59–F69": 2.22, "Ta63–F69": 2.16, "Ta64–F69": 2.27}}, {"state": "saddle 1", "is": "a saddle", "energy_eV": 0.44, "lengths_Å": {"Ta65–F69": 4.04, "Ta59–F69": 2.2, "Ta63–F69": 2.17, "Ta64–F69": 2.29}, "angles_deg": {"Ta59–F69–Ta65": 135, "Ta63–F69–Ta65": 111, "Ta64–F69–Ta65": 49}, "imaginary_wavenumber_per_cm": 57, "bonded_neighbours_Å": {"Ta59": "F77 2.19, F69 2.20, F73 2.28, 10 Ta at 2.81 to 3.30", "Ta63": "F71 2.10, F69 2.17, 10 Ta at 2.79 to 3.55", "Ta64": "O66 2.18, F69 2.29, 11 Ta at 2.78 to 3.52", "Ta65": "F68 1.87, F67 1.88, O66 1.87, Ta49 2.87, Ta61 2.99, Ta64 3.08, Ta52 3.38", "F69": "Ta63 2.17, Ta59 2.20, Ta64 2.29"}, "bader_charges_e": {"Ta59": 0.57, "Ta63": 0.48, "Ta64": 0.43, "Ta65": 1.87, "F69": -0.76}, "work_function_eV": 4.83, "dipole_e_Å": 0.12, "other_bonds_since_the_reactants": "Ta51–F70 formed, and Ta61–F68 parted"}, {"state": "intermediate 1", "is": "a minimum", "energy_eV": 0.17, "lengths_Å": {"Ta65–F69": 3.8, "Ta59–F69": 2.27, "Ta63–F69": 2.13, "Ta64–F69": 2.34}, "other_bonds_since_the_reactants": "Ta49–O66, Ta49–F67, Ta51–F70 and Ta52–F71 formed, and Ta52–Ta65 and Ta61–F68 parted"}, {"state": "saddle 2", "is": "a saddle", "energy_eV": 0.23, "lengths_Å": {"Ta65–F69": 3.76, "Ta59–F69": 2.29, "Ta63–F69": 2.14, "Ta64–F69": 2.31}, "angles_deg": {"Ta59–F69–Ta65": 127, "Ta63–F69–Ta65": 123, "Ta64–F69–Ta65": 51}, "imaginary_wavenumber_per_cm": 68, "bonded_neighbours_Å": {"Ta59": "F77 2.18, F69 2.29, F73 2.29, 10 Ta at 2.81 to 3.33", "Ta63": "F69 2.14, F71 2.24, 10 Ta at 2.80 to 3.38", "Ta64": "O66 2.24, F69 2.31, 11 Ta at 2.75 to 3.33", "Ta65": "F68 1.88, F67 1.90, O66 1.94, Ta61 2.72, Ta64 2.94, Ta49 3.03", "F69": "Ta63 2.14, Ta59 2.29, Ta64 2.31"}, "bader_charges_e": {"Ta59": 0.55, "Ta63": 0.41, "Ta64": 0.39, "Ta65": 1.67, "F69": -0.78}, "work_function_eV": 4.62, "dipole_e_Å": 0.26, "other_bonds_since_the_reactants": "Ta49–O66, Ta51–F70 and Ta52–F71 formed, and Ta52–Ta65 and Ta61–F68 parted"}, {"state": "intermediate 2", "is": "a minimum", "energy_eV": 0.17, "lengths_Å": {"Ta65–F69": 3.84, "Ta59–F69": 2.31, "Ta63–F69": 2.15, "Ta64–F69": 2.25}, "other_bonds_since_the_reactants": "Ta49–O66, Ta51–F70 and Ta52–F71 formed, and Ta52–Ta65 and Ta61–F68 parted"}, {"state": "saddle 3", "is": "a saddle", "energy_eV": 0.78, "lengths_Å": {"Ta65–F69": 2.58, "Ta59–F69": 3.1, "Ta63–F69": 2.69, "Ta64–F69": 2.06}, "angles_deg": {"Ta59–F69–Ta65": 137, "Ta63–F69–Ta65": 141, "Ta64–F69–Ta65": 76}, "imaginary_wavenumber_per_cm": 200, "bonded_neighbours_Å": {"Ta59": "F77 2.17, F73 2.26, 10 Ta at 2.77 to 3.33", "Ta63": "F71 2.23, 10 Ta at 2.81 to 3.38", "Ta64": "F69 2.06, O66 2.39, 11 Ta at 2.76 to 3.33", "Ta65": "F67 1.86, F68 1.87, F69 2.58, O66 1.95, Ta61 2.80, Ta64 2.88, Ta49 3.20", "F69": "Ta64 2.06, Ta65 2.58"}, "bader_charges_e": {"Ta59": 0.38, "Ta63": 0.26, "Ta64": 0.41, "Ta65": 1.83, "F69": -0.77}, "work_function_eV": 4.83, "dipole_e_Å": 0.12, "other_bonds_since_the_reactants": "Ta49–O66, Ta51–F70 and Ta52–F71 formed, and Ta49–Ta65, Ta52–Ta65 and Ta61–F68 parted"}, {"state": "the path's end", "is": "a minimum", "energy_eV": 0.17, "lengths_Å": {"Ta65–F69": 1.97, "Ta59–F69": 3.91, "Ta63–F69": 4.07, "Ta64–F69": 2.39}, "bonded_neighbours_Å": {"Ta59": "F77 2.19, F73 2.26, 10 Ta at 2.75 to 3.33", "Ta63": "F71 2.26, 10 Ta at 2.75 to 3.38", "Ta64": "O66 2.19, F69 2.39, 11 Ta at 2.77 to 3.37", "Ta65": "F68 1.88, F69 1.97, F67 1.98, O66 2.04, Ta61 2.71, Ta49 2.94, Ta64 2.95", "F69": "Ta65 1.97, Ta64 2.39"}, "bader_charges_e": {"Ta59": 0.33, "Ta63": 0.15, "Ta64": 0.48, "Ta65": 1.86, "F69": -0.74}, "work_function_eV": 4.78, "dipole_e_Å": 0.15, "other_bonds_since_the_reactants": "Ta49–O66, Ta49–F67, Ta51–F70 and Ta52–F71 formed, and Ta52–Ta65 and Ta61–F68 parted"}, {"state": "the surface after the step", "is": "a minimum", "bonded_neighbours_Å": {"Ta59": "F76 2.21, 10 Ta at 2.73 to 3.36", "Ta63": "F71 2.21, 10 Ta at 2.73 to 3.36", "Ta64": "F71 2.22, F76 2.28, 10 Ta at 2.73 to 3.36"}, "bader_charges_e": {"Ta59": 0.18, "Ta63": 0.18, "Ta64": 0.31}, "work_function_eV": 4.51, "dipole_e_Å": 0.35}, {"state": "the leaving gas", "is": "a molecule of TaOF₃", "lengths_Å": {"Ta65–F69": 1.86}, "bonded_neighbours_Å": {"Ta65": "O66 1.71, F68 1.86, F67 1.86, F69 1.86", "F69": "Ta65 1.86"}, "bader_charges_e": {"Ta65": 2.92, "F69": -0.66}, "homo_lumo_gap_eV": {"r²SCAN+rVV10": 6.65}}]}, "structures": {"about": "Positions in Å of the reacting groups and the atoms that hold them, with the vacuum along +z. The minima and saddles are r²SCAN+rVV10's. The slab is periodic in its plane, so two bonded atoms may be printed a cell apart.", "the path's start": "Ta49 3.85 5.56 12.70; Ta52 4.72 2.91 12.97; Ta59 0.04 -0.07 12.94; Ta61 0.92 5.26 13.07; Ta63 2.88 -0.24 12.93; Ta64 1.87 2.61 12.98; Ta65 3.04 4.57 15.02; O66 3.40 2.77 14.55; F67 3.92 5.30 16.52; F68 1.26 5.46 15.19; F69 1.57 0.80 14.31", "saddle 1": "Ta49 3.83 5.52 12.75; Ta52 4.69 2.88 13.01; Ta59 0.04 -0.06 12.93; Ta61 1.05 5.31 12.88; Ta63 2.87 -0.17 12.93; Ta64 1.86 2.61 12.98; Ta65 2.75 4.53 15.22; O66 3.27 2.84 14.62; F67 4.01 5.52 16.20; F68 1.26 4.60 16.34; F69 1.51 0.80 14.33", "saddle 2": "Ta49 3.81 5.40 12.95; Ta52 4.75 2.74 12.96; Ta59 0.07 -0.03 12.94; Ta61 0.92 5.39 12.83; Ta63 2.89 -0.09 12.91; Ta64 1.83 2.73 12.91; Ta65 1.96 4.56 15.20; O66 3.36 3.51 14.34; F67 3.21 5.90 15.70; F68 0.62 4.00 16.39; F69 1.63 0.91 14.32", "saddle 3": "Ta49 3.80 5.38 12.94; Ta52 4.77 2.73 12.94; Ta59 0.04 -0.09 12.92; Ta61 0.95 5.36 12.89; Ta63 2.85 -0.05 12.97; Ta64 1.86 2.70 12.85; Ta65 1.92 4.25 15.27; O66 3.50 3.66 14.30; F67 2.61 5.67 16.27; F68 0.48 3.60 16.28; F69 1.80 1.74 14.68", "the path's end": "Ta49 3.83 5.40 13.05; Ta52 4.75 2.74 12.94; Ta59 0.09 -0.06 12.93; Ta61 0.95 5.40 12.78; Ta63 2.84 -0.03 12.88; Ta64 1.84 2.69 12.99; Ta65 1.95 4.67 15.18; O66 3.40 3.58 14.24; F67 3.52 5.86 15.30; F68 0.91 5.44 16.55; F69 1.24 2.83 15.30"}, "run_times": ["search for an adatom's site with the learned potential PET-MAD and D3(BJ), 2 runs (77 atoms): 324 to 349 s each on 16 vCPUs (Intel Xeon).", "r²SCAN+rVV10 relaxation, with the learned potential PET-MAD choosing the steps, 15 runs (72 to 77 atoms): 520 to 1,951 s each on 16 vCPUs (AMD EPYC 9755, Intel Xeon, Intel Xeon 6975P-C, Intel Xeon Platinum 8259CL, Intel Xeon Platinum 8488C).", "r²SCAN+rVV10 single point, with a search for lower electronic states, 22 runs (72 to 77 atoms): 1,611 to 5,235 s each on 16 vCPUs (AMD EPYC, AMD EPYC 9755, Intel Xeon, Intel Xeon 6975P-C, Intel Xeon Platinum 8488C).", "r²SCAN+rVV10 relaxations of a molecule in the DFT code, from several shapes and spins (5 atoms): 182 s on 8 vCPUs (AMD EPYC).", "starts for a second search with the learned potential PET-MAD and D3(BJ), 2 runs (77 atoms): 200 s each on 8 vCPUs (AMD EPYC).", "searches for saddles and their ends with a learned potential, and not DFT, 7 runs (77 atoms): 40 to 105 s each on one shared H100.", "single points on a second search's paths with the learned potential PET-MAD and D3(BJ), 2 runs (77 atoms): 95 to 103 s each on 4 vCPUs (Intel Xeon).", "search for the step's paths with the learned potential PET-MAD and D3(BJ), 2 runs (77 atoms): 664 to 2,548 s each on 16 vCPUs (AMD EPYC, Intel Xeon).", "r²SCAN+rVV10 search for saddles and their ends in the DFT code, with the learned potential PET-MAD choosing the steps, 2 runs (77 atoms): 6,938 to 14,786 s each on 16 vCPUs (AMD EPYC 9755, Intel Xeon).", "relaxations with the learned potential PET-MAD and D3(BJ) (72 atoms): 455 s on 8 vCPUs (AMD EPYC).", "r²SCAN+rVV10 relaxation of a molecule in the DFT code, with the learned potential PET-MAD choosing the steps, 2 runs (5 atoms): 48 to 87 s each on 8 vCPUs (AMD EPYC 9755, Intel Xeon).", "r²SCAN+rVV10 single point of a molecule in the DFT code, with a search for lower electronic states, 2 runs (5 atoms): 79 to 224 s each on 8 vCPUs (AMD EPYC 9755, Intel Xeon).", "rev-vdW-DF2 single point of a molecule in the DFT code, with a search for lower electronic states (5 atoms): 91 s on 8 vCPUs (Intel Xeon).", "RPBE single point of a molecule in the DFT code, with a search for lower electronic states (5 atoms): 54 s on 8 vCPUs (Intel Xeon).", "rev-vdW-DF2 single point, with a search for lower electronic states, 2 runs (77 atoms): 1,878 to 2,092 s each on 16 vCPUs (AMD EPYC 9755).", "RPBE single point, with a search for lower electronic states, 2 runs (77 atoms): 1,457 to 1,502 s each on 16 vCPUs (AMD EPYC 9755).", "rev-vdW-DF2 single points on 3 structures in the DFT code, with a search for lower electronic states (77 atoms): 4,858 s on 16 vCPUs (AMD EPYC 9755).", "RPBE single points on 3 structures in the DFT code, with a search for lower electronic states (77 atoms): 4,482 s on 16 vCPUs (AMD EPYC 9755).", "r²SCAN+rVV10 force constants by finite differences in the DFT code, 7 runs (72 to 77 atoms): 2,549 to 7,984 s each on 16 vCPUs (AMD EPYC 9755, Intel Xeon, Intel Xeon 6975P-C).", "r²SCAN+rVV10 force constants by finite differences in the DFT code (5 atoms): 338 s on 8 vCPUs (Intel Xeon).", "relaxations with a learned potential, and not DFT (77 atoms): 1 s on one shared H100.", "r²SCAN+rVV10 rough relaxation of a proposed saddle across its mode in the DFT code, with the learned potential PET-MAD choosing the steps, 3 runs (77 atoms): 381 to 667 s each on 16 vCPUs (AMD EPYC 9755).", "r²SCAN+rVV10 rough relaxation of a proposed minimum in the DFT code, with the learned potential PET-MAD choosing the steps, 2 runs (77 atoms): 362 to 412 s each on 16 vCPUs (AMD EPYC 9755).", "a run of the DFT code that needed more memory (77 atoms): 1,623 s on 16 vCPUs (AMD EPYC 9755).", "r²SCAN+rVV10 single point, with a search for lower electronic states (77 atoms): 1,489 s on 32 vCPUs (Intel Xeon 6975P-C).", "rev-vdW-DF2 single points on 5 structures in the DFT code, with a search for lower electronic states (77 atoms): 7,254 s on 16 vCPUs (Intel Xeon 6975P-C).", "RPBE single points on 5 structures in the DFT code, with a search for lower electronic states (77 atoms): 5,774 s on 16 vCPUs (Intel Xeon 6975P-C)."]}